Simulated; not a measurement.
{"formula": "NiPtCrO6", "space_group": "P-31c", "property": "magnetic ground state among collinear orders", "method": {"name": "r²SCAN+U (U = 2.4 eV on Ni and 1 eV on Cr)", "program": "dft", "known_error": "On oxides and halides with a U in our tests, it told rightly whether a magnet has a net moment or is an antiferromagnet in 158 of 184, missed measured ordered moments by 0.3 μB on average, and gave an order to 10 of 11 that really have none. Its competing phases and elements may have used any of our builds. Put on one zero, their energies agreed within 0.13 meV per atom in nine of ten, but about one magnetic run in fifty ended in another state."}, "notes": ["The moments are spins alone, and a site's is that within a sphere whose radius is about 0.4 of its atom's shortest bond.", "The values with spin–orbit coupling rest on a further run, with no atom moved and the spins started along c. All the others leave it out.", "The magnetic orders were compared without spin–orbit coupling, which is strong on Pt, and can change which is lowest."], "caution": "Some of these results are doubtful; see the notes after them.", "values": {"magnetic_order": "ferrimagnetic", "kind_of_order_is_decided_in_this_method": true, "net_moment_μB_per_formula_unit": 2.0, "magnetisation_T": 0.26, "site_moments_μB": {"Ni": 1.77, "Pt": 0.3, "Cr": -1.75, "O": 0.31}, "spin_polarisation_at_fermi_level_percent": -100, "whole_band_gap_of_the_insulating_spin_eV": 2.72, "with_spin_orbit": {"sizes_of_spin_moments_μB": {"Ni": 1.76, "Pt": 0.28, "Cr": 1.75, "O": 0.29}, "net_spin_moment_μB_per_formula_unit": 1.89}, "without_it_on_the_same_k_points": {"sizes_of_spin_moments_μB": {"Ni": 1.77, "Pt": 0.3, "Cr": 1.75, "O": 0.31}, "net_spin_moment_μB_per_formula_unit": 2.0}, "list_of_orders": [{"order": "the ground state's order (spins opposed in all of the Cr–Ni pairs at 3.57 Å, none of the Ni–Ni pairs at 4.26 Å and none at 4.96 Å)", "energy_meV_per_magnetic_atom": -15.1}, {"order": "parallel spins on Ni and Cr with Pt opposed", "energy_meV_per_magnetic_atom": 0}, {"order": "spins opposed in half of the Cr–Ni pairs at 3.57 Å, all of the Ni–Ni pairs at 4.26 Å and none at 4.96 Å", "energy_meV_per_magnetic_atom": 6.5}]}, "structure": {"cell": {"a": 4.997, "c": 8.407}, "sites": [["Ni", "2b", 0, 0, 0], ["Pt", "2c", "1/3", "2/3", 0.25], ["Cr", "2d", "2/3", "1/3", 0.25], ["O", "12i", 0.0115, 0.3535, 0.6272]], "relaxed_in": "r²SCAN+U (U = 2.4 eV on Ni and 1 eV on Cr)", "starting_structure": "a calculated one from the Alexandria database"}, "ground_state": {"method": "r²SCAN+U", "program": "dft", "energy_above_hull_meV_per_atom": 173}, "notes_on_the_results": {"notes": ["By their coarse meshes of k-points, the list's energies can be several meV off.", "The polarisation is averaged over about 0.1 eV, and is negative since it favours the minority spin.", "Spins are opposed in all of the Cr–Ni pairs at 3.57 Å and in none of the Ni–Ni pairs at 4.20 Å.", "This is the lowest state found from 33 collinear starts. The list's distances and energies, per Ni or Cr atom, are from rougher runs with fewer k-points, on the structure relaxed from parallel spins. With the two compared states relaxed and with the full k-points, this state lies 22 meV per Ni or Cr atom below the state whose large Ni and Cr spins are parallel. The list leaves out further states, from +59 up.", "The electrons with a U may settle in several states, and this is the lowest that a search found in this cell.", "It is a half-metal, with its gap in the majority spin.", "The crystal comes out as a metal with its U, which suits insulators: a U favours moments, and an order of charges or orbitals that would open a gap can be missed."]}}